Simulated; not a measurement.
{"formula": "Ba2PtNpO6", "space_group": "C2/m", "property": "effective masses", "method": {"name": "r²SCAN without spin–orbit coupling or phonons, as the bare bands' conductivity masses, averaged over each edge's carriers at 300 K", "program": "The DFT code and BoltzTraP2 26.3.1", "known_error": "We have no test on magnets or on f bands, whose masses depend strongly on the functional."}, "notes": ["A carrier's mass is the harmonic mean over directions.", "The distance to the next band is the least at one k-point, among the states within 0.1 eV of the edge.", "The moments are held in their order, which a real crystal may have lost at 300 K. Another order, even of nearly the same energy, can halve or double a heavy mass.", "Values are capped at 50 mₑ. A heavier mass is only rough, and the interpolation's noise can make it far too light.", "In reality an actinide's 5f bands are much changed by spin–orbit coupling and by correlation, which are left out, so the figures for any edge that is made of them are only a rough guide.", "The remaining notes are on the crystal's structure and ground state.", "A partly filled 5f shell has several states in r²SCAN, and a calculation can end in one that is up to 0.1 eV per atom above the lowest, with another gap and another ranking of the magnetic orders.", "The ground state's moments on neptunium are the spins alone, without the orbital moments that spin–orbit coupling brings. The real moments on neptunium, and their order, may be quite different, or they may vanish.", "r²SCAN puts the filled 5f levels of neptunium too high and the empty ones too low, so the real gap may be much wider than r²SCAN's, as it was by 1.5 to 2 eV in our tests of three dioxides.", "r²SCAN can choose the wrong magnetic order, or give one to a crystal that really has none."], "caution": "Some of these results are doubtful; see the notes after them.", "structure": {"cell": {"a": 11.337, "b": 5.736, "c": 5.464, "beta": 113.56}, "sites": [["Ba", "4i", 0.2348, 0, 0.7172], ["Pt", "2a", 0, 0, 0], ["Np", "2d", 0, 0.5, 0.5], ["O", "4i", 0.3192, 0, 0.2443], ["O", "8j", 0.0581, 0.2407, 0.2919]], "relaxed_in": "r²SCAN", "starting_structure": "a calculated one from the Alexandria database"}, "values": {"electron_mass_mₑ": 2.0, "electron_masses_by_direction_mₑ": {"along b": 1.2, "along c": 1.4, "normal to the bc plane": "over 50"}, "electron_density_of_states_mass_mₑ": 4.3, "effective_density_of_conduction_states_at_300_K_per_cm3": 2.2e+20, "distance_to_the_next_conduction_band_of_its_spin_eV": 0.29, "hole_mass_mₑ": 1.7, "hole_masses_by_direction_mₑ": {"along c": 0.99, "along b": 1.3, "normal to the bc plane": 42}, "hole_density_of_states_mass_mₑ": 3.9, "effective_density_of_valence_states_at_300_K_per_cm3": 2e+20, "distance_to_the_next_valence_band_of_its_spin_eV": 0.29}, "ground_state": {"method": "r²SCAN", "program": "dft", "energy_above_hull_meV_per_atom": 36, "magnetic_order": "antiferromagnetic", "kind_of_order_is_decided_in_this_method": false}, "notes_on_the_results": {"notes": ["Electrons: 1.23 mₑ along b, 1.45 along c and 640 normal to the bc plane, with a harmonic mean of 1.99. Their density-of-states mass, with all bands and valleys, is 4.29 mₑ. At the edge's own wavevector, the next band of its spin lies 0.40 eV higher. Among the states within 0.1 eV of the edge, that vertical distance falls to about 0.29 eV.", "The gap of these bands, 0.92 eV, is well under HSE06's, 2.06, so their edges may be other states than the real ones, or have other shapes.", "The magnetic cell is twice as large as the crystal's primitive cell. That folds the bands, so the next band can be the same one, brought from another wavevector.", "The remaining notes are on the crystal's structure and ground state.", "The magnetic order is undecided, since the lowest states are too close to rank with confidence.", "The gap depends on the order: in r²SCAN and on the same k-points, another state, with a net moment of 1.0 μB per formula unit, has a gap that is 0.12 eV narrower."]}, "run_times": {"this_property": ["r²SCAN single point with band energies, 6 runs (20 atoms, 128 k-points, spin-polarised): from 43 s (bands at 1 k-point) to 2.9 min (bands at 290 k-points) on 16 vCPUs (Intel Xeon), summing to 11 min.", "BoltzTraP2, band interpolation and Boltzmann transport (20 atoms, 10 bands, 586 irreducible k-points): 11 s on 4 vCPUs (Intel Xeon).", "Together these used 3.0 vCPU-hours."]}}